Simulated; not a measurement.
{"material": "amorphous Ta₅₀Ti₅₀ oxide", "family": "optical oxide films and glasses", "design": {"base": "Ta", "second": "Ti", "second_percent": 50, "third": null, "third_percent": 0, "fourth": null, "fourth_percent": 0}, "nominal_atomic_percent": {"O": 69.23, "Ta": 15.38, "Ti": 15.38}, "method": "The learned potential PET-MAD-S 1.6 cooled 6 melts of about 104 atoms (starting temperature 3900 to 4200 K) at 86 to 93 K/ps, with its pressure corrected to DFT's, to 45% of their starting temperature, and then to 300 K in a few ps. r²SCAN+rVV10 then relaxed each glass's atoms and volume at 0 K. Springs kept the hot anions from pairing. So fast a quench leaves more disorder than a real glass has, and the composition may really crystallise or unmix. VASP then calculated the cells in r²SCAN+rVV10 at one k-point, without spin. A cell counts as relaxed if no force is over 0.15 eV/Å. A learned potential proposes how the ions follow a strain or a field, and directions in which it slides are pinned. That can leave one cell's modulus a fifth too high. The moduli are Voigt's averages, an upper bound. Neighbours are counted within 1.32 times the cation's usual distance to its three nearest anions, and their means are over the cations. The mean bond length averages each kind of bond's median. The formation energy is from the elements' crystals and molecules, whose runs had their own cutoff and k-meshes, with no correction. The electrons' responses are plain r²SCAN's. The spectrum is of independent electrons on a finer mesh, with the empty bands raised by HSE06's shift. Tauc's line is fitted where α is 30,000 to 200,000 per cm, and no gap is given where it ends well below the cells' lowest transitions. The index is at 633 nm, from ε∞ in a finite field, with that spectrum's dispersion.", "check_against_measurements": {"summary": "Against measurements on dense films and bulk glasses of oxides and oxynitrides, this method's mean error, and its root-mean-square error in a change, were: density 1% low and 5% (45 cases); Young's modulus 18% low and 21% (29 cases); index 1% high and 3% (34 cases); dielectric constant κ 3% low and 37% (76 cases); Tauc gap 13% low and 23% (31 cases, and 1 with no value). Over amorphous materials of all sorts, they were 1% high and 2% for 50 bond lengths, and 1% high and 13% for 53 coordination numbers. No formation energy or thermal conductivity was compared.", "properties": {"density": {"bar": "met", "least_change_taken_as_resolved": "12%"}, "Young's modulus": {"bar": "missed, with an error in a change of 21% (23% among films), against a bar of 11% and 64% for predicting no change", "least_change_taken_as_resolved": "26%"}, "refractive index": {"bar": "missed, with an error in a change of 4.1% among films, against a bar of 3.5% and 19% for predicting no change", "least_change_taken_as_resolved": "7%"}, "dielectric constant κ": {"bar": "missed, with an error in a change of 37% (45% among films), against a bar of 15% and 90% for predicting no change", "least_change_taken_as_resolved": "57%"}, "Tauc gap": {"bar": "missed, with an error in a change of 23%, against a bar of 9% and 39% for predicting no change", "least_change_taken_as_resolved": "26%"}, "mean bond length": {"bar": "missed, with an error in a change of 2.7% among films, against a bar of 2% and 22% for predicting no change", "least_change_taken_as_resolved": "4%"}, "mean coordination number": {"bar": "missed, with an error in a change of 13% (15% among films), against a bar of 10% and 69% for predicting no change", "least_change_taken_as_resolved": "17%"}}}, "density_g_per_cm3": {"mean": 6.184, "standard_error": 0.074, "cells": 6}, "youngs_modulus_gpa": {"mean": 102.956, "standard_error": 5.997, "cells": 5}, "refractive_index": {"mean": 2.276, "standard_error": 0.023, "cells": 4}, "static_dielectric_constant": {"mean": 24.884, "standard_error": 0.756, "cells": 4}, "tauc_gap_ev": {"mean": 4.164, "standard_error": 0.056, "cells": 4}, "mean_coordination": {"mean": 5.667, "standard_error": 0.05, "cells": 6}, "mean_bond_length_angstrom": {"mean": 1.95, "standard_error": 0.005, "cells": 6}, "formation_energy_ev_per_atom": {"mean": -3.142, "standard_error": 0.004, "cells": 6}, "reuss_lower_bound_on_youngs_modulus_gpa": 82.216, "neighbours": {"O": {"Ta": {"number": 1.308, "median_distance_angstrom": 1.978}, "Ti": {"number": 1.211, "median_distance_angstrom": 1.92}}, "Ta": {"O": {"number": 5.885, "median_distance_angstrom": 1.978}}, "Ti": {"O": {"number": 5.448, "median_distance_angstrom": 1.92}}}, "spectrum": {"note": "Near and below the gap it includes the defect states that so fast a quench leaves.", "photon_energy_ev": [3.2, 3.7, 4.2, 4.7, 5.2, 5.7, 6.2, 6.7, 7.2], "epsilon_2": [0.0, 0.0, 0.047, 1.043, 3.406, 5.382, 6.046, 6.249, 6.029]}, "notes_on_the_results": {"remarks": ["Cell 5 gave no elastic constants. They came out unstable, which this method's noise can cause.", "HSE06's highest filled and lowest empty levels at Γ, which may be a defect's, lie 4.44, 4.12, 4.05, 4.17 eV apart in the cells. It puts the six levels on each side of the gap 1.17 eV further apart, on average, than r²SCAN does.", "Tauc's line is fitted to the cells' mean r²SCAN spectrum of independent electrons, raised by that much, where α is 30,000 to 200,000 cm⁻¹. α first reaches 10,000 cm⁻¹ at 4.35 eV and 100,000 cm⁻¹ at 4.75 eV.", "The cells' own indices are 2.301, 2.273, 2.211, 2.319, and those cells' mean density is 6.204 g/cm³."]}, "run_times": ["melt and quench on the learned potential PET-MAD-S 1.6 (with VASP's single points, to correct its pressure), 6 runs (104 atoms): 6,145 to 13,523 s each on 4 vCPUs (AMD EPYC, Intel Xeon).", "r²SCAN+rVV10 relaxation in VASP, 6 runs (104 atoms): 389 to 1,307 s each on 16 vCPUs (AMD EPYC, Intel Xeon).", "r²SCAN response to a field in VASP, 4 runs (104 atoms): 1,064 to 2,520 s each on 16 vCPUs (AMD EPYC).", "r²SCAN+rVV10 force constants in VASP, 4 runs (104 atoms): 626 to 996 s each on 16 vCPUs (AMD EPYC).", "r²SCAN+rVV10 elastic constants in VASP, 5 runs (104 atoms): 950 to 1,545 s each on 16 vCPUs (AMD EPYC).", "HSE06 levels in VASP, 4 runs (104 atoms): 251 to 397 s each on 16 vCPUs (AMD EPYC).", "r²SCAN optical spectrum in VASP, 4 runs (104 atoms): 522 to 839 s each on 16 vCPUs (AMD EPYC, Intel Xeon).", "r²SCAN+rVV10 elastic constants in VASP, with no result: 1,090 s on 16 vCPUs (AMD EPYC)."]}